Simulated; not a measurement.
{"property": "XPS core-level shifts at a defect", "host": "zircon, ZrSiO₄", "formula": "ZrSiO4", "space_group": "I4_1/amd", "defect": "N on a site of O next to P on a site of Si", "symbol": "N_O–P_Si(-2)", "charge": -2, "series": ["Core-level shifts of P in zircon, ZrSiO₄", "Core-level shifts of N in zircon, ZrSiO₄", "Core-level shifts of the host's atoms around a guest on a site of O next to P on a site of Si in zircon, ZrSiO₄"], "method": "Every value is calculated by DFT, and not measured, in the plane-wave PAW program VASP 6.6.1. The cell has 180 sites, on a lattice from r²SCAN in our DFT code, with one mean-value k-point, a cutoff of 410 eV and the PAW files N, O, P_GW, Si_GW and Zr_sv. The start is the lowest state of this charge in an earlier search of many sites, shapes and spins, in r²SCAN and HSE06. Its relaxation is in the meta-GGA r²SCAN, as a closed shell. That state's bonds, charges and core levels are used to choose at most three atoms, within 5.5 Å of the defect. On that structure, r²SCAN, the screened hybrid HSE06 and the GGA PBEsol give each one's binding energy as the difference of two total energies (ΔSCF), without and with a whole core hole. Its electron leaves the cell, the valence electrons relax, and the atoms and the other core electrons are held. The hole has no spin, and there is no spin–orbit coupling. Such an energy holds a constant of the PAW file, so only its shift is given, from a reference in the same supercell. Our own code aligns each cell with the perfect one by its far atoms' core levels, and takes out the potential of a charged defect's images, as Kumagai and Oba's point charges (Phys. Rev. B 89, 195205) in the crystal's calculated static permittivity. Bader charges are from critic2, with the smooth valence density summed in the whole density's basins, so they can differ from all-electron ones. The warm-ups start from neutral atoms' density, which in a charged cell draws a harmless warning from VASP's mixer (BRMIX).", "definitions": "A positive shift is to a higher binding energy. It's that between two peaks of one sample, with one Fermi level, in the limit of few defects. A defect that moves the Fermi level also moves all the peaks together, which isn't counted. A charged defect's own potential is counted, with no screening by free carriers or by a nearby defect of the other sign. The initial-state part is from the Kohn–Sham core level in the ground state, and the screening part is the rest, which is negative where the electrons screen the hole better than at the reference. The final state is the one that an SCF with a closed shell reached, and there are no satellites, widths or intensities. Few atoms lie beside a dilute defect, so a shift doesn't show that its peak could be seen. A small v is a vacancy.", "lab_check": "This method missed its lab check, whose mark was a mean miss of 25%. On 36 shifts of a host's atom with one or two known bonds changed, r²SCAN's mean miss was 0.63 eV, or 56% of the measured shifts' mean size (59% in HSE06 and 52% in PBEsol). Of the 34 that were measured at 0.3 eV or more, it gave 33 the right sign and 1 almost no shift, but it gave the smaller shift of Si–H in silicon the wrong sign. All are lines of O, C, Si, Ge or As, so no metal's line was checked, and none was measured at a lone defect in a bulk crystal. They are of the same bond at a surface, at an interface or in a film, where its strain, screening and charge differ. Our shift was too large in 13 of the 14 where our defect was charged (mostly O–H), and too small in 15 of the 22 where it was neutral. On 6 shifts between two forms of a guest, mostly in heavily doped or implanted samples, r²SCAN's mean miss was 2.55 eV (89%), with every sign right. Most of that miss is from two shifts in SiO₂ between forms of opposite charge, which it made about 2.5 times too large.", "known_error": "In our tests in r²SCAN, a cell about twice as large moved 35 shifts at 16 charged defects by a mean 0.02 eV (1.5% of their mean size) and at most 0.08, and 12 shifts at 6 neutral ones by a mean 0.04 eV (6%) and at most 0.15, at a deep defect in silicon. A cutoff of 600 eV with harder PAW files for the light elements moved 20 shifts by a mean 0.01 eV (0.7%). Like atoms' core levels in the perfect cells differ by up to 0.04 eV, and mostly by under 0.01, so a shift of under 0.1 eV means little. Searching 61 defects again, with three times the random moves, found a lower state at 7 of their 183 stable charges (4%).", "notes": ["In our tests on a few gas molecules, the frozen core of this PAW file for P made P 2p shifts about 8% larger than all-electron ΔSCF's in PySCF."], "lines": [{"line": "P 2p", "atom": "P1", "which": "the defect's own P", "neighbours_in_r²SCAN": "1 N at 1.57 Å, 2 O at 1.63 Å and 1 Si at 2.30 Å", "Bader_charge_in_r²SCAN_e": 2.21, "against": "the line of P_Si(+1) in the same crystal", "shift_eV": {"r²SCAN": -4.0, "HSE06": -4.03, "PBEsol": -3.71}, "agreement_between_methods": "The three methods agree on the sign. They span 0.32 eV, or 8% of their mean size.", "parts_in_r²SCAN_eV": {"initial_state": -3.41, "screening": -0.59}, "alignment_and_images_included_in_r²SCAN_eV": -0.74, "reference_sites_in_r²SCAN": [{"neighbours": "4 O at 1.54 Å", "Bader_charge_e": 3.75}]}, {"line": "N 1s", "atom": "N2", "which": "the defect's own N", "neighbours_in_r²SCAN": "1 P at 1.57 Å and 2 Zr at 2.12 to 2.16 Å", "Bader_charge_in_r²SCAN_e": -1.86, "against": "the line of N_O(-1) in the same crystal", "shift_eV": {"r²SCAN": 0.23, "HSE06": 0.21, "PBEsol": 0.2}, "agreement_between_methods": "The three methods agree on the sign. They span 0.03 eV, or 14% of their mean size.", "parts_in_r²SCAN_eV": {"initial_state": 0.19, "screening": 0.04}, "alignment_and_images_included_in_r²SCAN_eV": -0.23, "reference_sites_in_r²SCAN": [{"neighbours": "1 Si at 1.65 Å and 2 Zr at 2.03 to 2.15 Å", "Bader_charge_e": -1.87}]}, {"line": "Zr 3d", "atom": "Zr7", "which": "the Zr whose bonds the defect changes most, or one of several such, which is on or near a site of its own, 2.2 Å from the nearest part of the defect", "neighbours_in_r²SCAN": "7 O at 2.05 to 2.44 Å and 1 N at 2.16 Å", "Bader_charge_in_r²SCAN_e": 2.7, "against": "the line of Zr in the perfect crystal", "shift_eV": {"r²SCAN": -1.45, "HSE06": -1.52, "PBEsol": -1.37}, "agreement_between_methods": "The three methods agree on the sign. They span 0.15 eV, or 10% of their mean size.", "parts_in_r²SCAN_eV": {"initial_state": -1.34, "screening": -0.11}, "alignment_and_images_included_in_r²SCAN_eV": -0.47, "reference_sites_in_r²SCAN": [{"neighbours": "8 O at 2.13 to 2.28 Å", "Bader_charge_e": 2.75}]}], "structure_in_r²SCAN": {"shape": "One P lies between the sites, with 1 N at 1.57 Å, 2 O at 1.63 Å and 1 Si at 2.30 Å. One N lies on a 3-fold site of O, with 1 P at 1.57 Å, 2 Zr at 2.12 to 2.16 Å and 2 O at 2.48 to 2.56 Å. A 4-fold site of Si is empty, 1.11 Å from the P and 1.67 Å from the N. Those two atoms are 1.57 Å apart.", "largest_force_eV_per_Å": 0.02, "triplet_above_the_closed_shell_at_this_structure_and_k_point_eV": 3.34, "nearest_and_most_shifted_atoms": {"columns": "atom, x, y and z (Å from the defect's middle), Bader charge (e), and initial-state shift (eV; N 1s, O 1s, P 2p, Si 2p and Zr 3d) from its own site in the perfect crystal, or for one of the defect's own atoms from its reference", "rows": ["P1 0.001 0.271 0.662 +2.21 -3.41", "N2 0.001 0.484 -0.890 -1.86 +0.19", "O3 1.179 -0.611 1.359 -1.44 -0.25", "O4 -1.179 -0.611 1.357 -1.44 -0.26", "O5 0.000 -2.072 -0.984 -1.19 -2.16", "Zr6 0.000 2.557 -1.326 +2.67 -1.03", "Zr7 -0.003 -0.818 -2.608 +2.70 -1.34", "Si8 -0.001 2.338 1.668 +3.12 -0.64", "O9 0.001 1.338 -3.218 -1.50 -0.84", "O10 -0.005 1.343 3.028 -1.44 -0.69", "O11 1.266 2.723 0.649 -1.46 -0.84", "O12 -1.268 2.722 0.650 -1.46 -0.84", "Zr13 0.000 -0.772 3.325 +2.71 -0.54", "O14 2.133 -0.761 -2.366 -1.49 -0.63", "O15 -2.135 -0.766 -2.369 -1.49 -0.65", "O16 -2.107 2.587 -1.716 -1.49 -0.54", "Zr17 -0.003 -3.952 -1.309 +2.67 -1.40", "O18 -0.004 3.679 2.767 -1.44 -0.96", "O19 -0.015 -2.870 -3.298 -1.51 -0.90"]}, "references": {"N_O(-1)": "One N lies on a 3-fold site of O, with 1 Si at 1.65 Å and 2 Zr at 2.03 to 2.15 Å.", "P_Si(+1)": "One P lies on a 4-fold site of Si, with 4 O at 1.54 Å."}, "primitive_cell_Å": ["3.3114 3.3114 2.9940", "-3.3114 -3.3114 2.9940", "3.3114 -3.3114 -2.9940"], "supercell_matrix": [[-3, -2, -2], [2, 0, -1], [0, -1, 2]], "nearest_image_Å": 13.8}, "run_times": ["r²SCAN relaxation in VASP, with core levels and a triplet's single point, 3 runs (180 atoms): 1,321 to 1,770 s each on 16 vCPUs (AMD EPYC).", "r²SCAN relaxation of the perfect cell in VASP, with core levels (180 atoms): 726 s on 16 vCPUs (AMD EPYC).", "r²SCAN single point in VASP, and its Bader charges in critic2, 4 runs (180 atoms): 317 to 892 s each on 16 vCPUs (AMD EPYC, Intel Xeon).", "r²SCAN single points without a core hole and with each, in VASP, from a semilocal warm-up, 5 runs (180 atoms): 641 to 1,572 s each on 16 vCPUs (AMD EPYC).", "HSE06 single point without a core hole, in VASP, from a semilocal warm-up, 4 runs (180 atoms): 1,275 to 2,175 s each on 16 vCPUs (AMD EPYC, Intel Xeon).", "HSE06 single point with a core hole, in VASP, from a semilocal warm-up, 7 runs (180 atoms): 1,510 to 2,672 s each on 16 vCPUs (AMD EPYC).", "PBEsol single points without a core hole and with each, in VASP, from a semilocal warm-up, 5 runs (180 atoms): 291 to 652 s each on 16 vCPUs (AMD EPYC, Intel Xeon).", "PBEsol single point without a core hole, in VASP, from a semilocal warm-up (180 atoms): 254 s on 16 vCPUs (AMD EPYC)."]}